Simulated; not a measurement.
{"formula": "Y8RhPt5", "space_group": "I-4", "property": "relaxed structure and formation energy", "method": {"name": "r²SCAN", "program": "our DFT code", "known_error": "On alloys and other crystals with few anions or none in our tests, it missed measured formation enthalpies by 0.05 eV per atom and volumes by 1.5% on average. Its competing phases and elements may have used any of our builds. Put on one zero, their energies agreed within 0.13 meV per atom in nine of ten, but about one magnetic run in fifty ended in another state."}, "notes": ["A learned potential took the relaxation's first steps, and DFT finished it. No distortion of lower symmetry was looked for, except any that an order of spins or orbitals brings, so the crystal may be unstable against one.", "The values with spin–orbit coupling rest on a further run, with no atom moved. All the others leave it out. In our tests on six compounds, our DFT code and VASP differed by 0.01 eV per atom on average in the coupling's effect on the formation energy.", "The hull is built from a list of measured and predicted phases of these elements, in the same method. Most of those were relaxed by a learned potential and then loosely by DFT, which in a few left the potential's cell as it was.", "In our tests the cohesive energies of 22 transition metals missed by 0.4 eV per atom on average, and a compound carries its elements' errors in proportion.", "The states at the Fermi level are averaged over about 0.1 eV.", "A label such as Y1 counts that element's sites, in the structure's order.", "The formation energy is relative to hcp Y (ferromagnetic in r²SCAN, unlike the real metal; the moments lower that metal by about 40 meV per Y atom), fcc Rh and fcc Pt.", "Our list of phases has no other structure of this formula, so none was compared."], "values": {"formation_energy_eV_per_atom": -1.097, "energy_above_hull_meV_per_atom": 37, "cohesive_energy_eV_per_atom": 5.87, "band_gap_eV": 0.0, "states_at_fermi_level_per_eV_per_atom": 0.5, "unenhanced_sommerfeld_coefficient_mJ_per_K2_per_mol_of_atoms": 1.18, "density_g_per_cm3": 9.05, "volume_Å3_per_atom": 23.46, "magnetic_order": "none", "formation_energy_with_spin_orbit_eV_per_atom": -1.076, "band_gap_with_spin_orbit_eV": 0.0, "states_at_fermi_level_with_spin_orbit_per_eV_per_atom": 0.47, "dimensions_of_bonding": 3, "is_polar": false, "nearest_neighbours_Å": {"Y–Rh": 2.77, "Y–Pt": 2.82}, "neighbours": {"Y1": "1 Rh at 2.77 Å, 5 Pt (2 at 2.82 to 2.84 and 3 at 3.22 to 3.27 Å) and 3 Y (1 at 3.42, 1 at 3.45 and 1 at 3.49 Å)", "Y2": "5 Pt (3 at 2.82 to 2.84 and 2 at 3.19 to 3.20 Å), 1 Rh at 3.22 Å and 3 Y (1 at 3.42, 1 at 3.43 and 1 at 3.45 Å)", "Rh": "8 Y (4 at 2.77 and 4 at 3.22 Å)", "Pt1": "8 Y (4 at 2.83 and 4 at 3.22 Å)", "Pt2": "8 Y (4 at 2.82 to 2.84 and 4 at 3.19 to 3.27 Å)"}, "lowest_mixture_of_other_formulas": [{"formula": "YPt", "space_group": "Pnma", "share_of_atoms": 0.429, "formation_energy_eV_per_atom": -1.351, "structure_is_from": "the Materials Project"}, {"formula": "Y5Pt3", "space_group": "P4/ncc", "share_of_atoms": 0.381, "formation_energy_eV_per_atom": -1.088, "structure_is_from": "Alexandria"}, {"formula": "Y5Rh3", "space_group": "P4/ncc", "share_of_atoms": 0.191, "formation_energy_eV_per_atom": -0.737, "structure_is_by_analogy": true}], "energy_above_that_mixture_meV_per_atom": 37}, "structure": {"cell": {"a": 8.678, "c": 8.724}, "sites": [["Y", "8g", 0.0595, 0.3081, 0.9401], ["Y", "8g", 0.0643, 0.1869, 0.3128], ["Rh", "2a", 0, 0, 0], ["Pt", "2c", 0, 0.5, 0.25], ["Pt", "8g", 0.1249, 0.2487, 0.627]], "relaxed_in": "r²SCAN", "before_relaxation": {"source": "a calculated one from the Alexandria database", "space_group": "I-4", "cell": {"a": 8.721, "c": 8.76}, "sites": [["Y", "8g", 0.0605, 0.3097, 0.9418], ["Y", "8g", 0.0658, 0.1856, 0.3123], ["Rh", "2a", 0, 0, 0], ["Pt", "2c", 0, 0.5, 0.25], ["Pt", "8g", 0.1249, 0.2489, 0.6277]]}}, "notes_on_the_results": {"notes": ["No lower state came from starting with parallel spins."]}, "run_times": {"relaxation_and_ground_state": ["The learned potential PET-MAD, first guess at the structure, which DFT may not use (14 atoms): 9 s on 4 vCPUs (Intel Xeon).", "Our DFT code, r²SCAN single point, 4 runs (14 atoms): from 19 s (96 k-points, light settings) to 43 s (96 k-points, spin-polarised, light settings) on 4 vCPUs (Intel Xeon), summing to 2.0 min.", "Our DFT code, r²SCAN single point (14 atoms, 256 k-points): 19 s on 16 vCPUs (Intel Xeon).", "Our DFT code, r²SCAN relaxation (14 atoms, 108 k-points, 4 steps): 30 s on 16 vCPUs (Intel Xeon).", "Our DFT code, r²SCAN single point with band energies (14 atoms, 192 k-points, bands at 128 k-points): 16 s on 16 vCPUs (AMD EPYC).", "Our DFT code, r²SCAN single point with density of states (14 atoms, 4×4×4 k-mesh, 8×8×8 k-mesh for the density of states): 30 s on 16 vCPUs (Intel Xeon).", "Our DFT code, r²SCAN+SOC single point with density of states (14 atoms, 4×4×4 k-mesh, 8×8×8 k-mesh for the density of states): 38 s on 16 vCPUs (AMD EPYC).", "Together these used 44 vCPU-minutes."]}}